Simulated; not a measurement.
{"property": "migration barrier of a dopant or an impurity", "host": "Sc2O3", "host_structure": "bixbyite", "guest": "K", "defect": "interstitial K", "charge": 1, "unpaired_electrons": 0, "choice_of_charge": "Only this charge was tried. It needn't be the stable one at a given Fermi level.", "definition": "The highest point of the lowest path that was found on which the guest can travel without end in at least one direction, counted from the defect's lowest form (a form is a relaxed local minimum), at a fixed charge and spin. As for diffusion in equilibrium, the path needn't pass through that form, though a guest that starts there has to get out of it first. The guest may take a host atom's site while that atom stays beside it (within 3.3 Å for the lowest form, unless the path has a lower one, and about 4.7 Å on the way, or 0.3 Å more in the larger cell). It leaves out the energy to form the defect, and any trapping at others.", "method": "Plane-wave PAW DFT in our DFT code, on the host's r²SCAN lattice, with the supercell fixed and all atoms free. Forms were relaxed from many starts and joined by climbing-image elastic bands, in r²SCAN at 420 eV, in 80 sites with one mean-value k-point. The search then went on from its low forms and hops in 320 sites with the Γ point. In all it took 108 relaxations and 49 bands in r²SCAN. r²SCAN's barrier is from single points on the deciding structures, at 520 eV with one mean-value k-point. HSE06's adds to each of those the change from r²SCAN to HSE06 in the 80-site cell, where both relaxed the forms and the bands. HSE06 had no search of its own. The barrier has no spin polarisation. Single points at 420 eV, with the searches' k-points, then tested the lowest form and the highest saddle against r²SCAN's triplet and, if that lay under 2.5 eV above, against a start with opposite spins. Warnings about magnetism can come from those. A charged cell has a uniform background, and no correction, which would nearly cancel in a barrier. There is no zero-point, thermal, spin–orbit or added dispersion term.", "known_errors": "Against measured barriers of interstitials, r²SCAN missed 13 in covalent semiconductors, mostly silicon, by 0.11 eV on average (at worst 0.75 too low); 5 of H, Li and He in TiO₂, SnO₂ and In₂O₃ by 0.42 eV on average (at worst 1.15 too low); and 10 loosely measured ones, most in nitrides, by 0.43 eV on average (at worst 1.15 too low). HSE06 did about as well. None was of a halogen or in HfO₂, ZrO₂ or Al₂O₃, and a measured barrier can include trapping or be along a harder direction. The search can miss a lower form or path. A second one, with other random starts and twice the effort, moved 3 of 97 barriers by over 0.1 eV. VASP, on the same structures, came within 0.02 eV of 18 r²SCAN barriers of closed-shell defects in hosts with a gap, on average, and 0.11 at worst.", "migration_barrier_eV": {"r2SCAN": 2.0, "HSE06": 1.92}, "r2SCAN_barrier_is_for_travel": "in all three dimensions", "directions": {"about": "These are r²SCAN's as relaxed, and those by extent count from form A. Directions and planes are in the conventional cell, and stand for their equivalents, which together may span more dimensions than one path does. All but the lowest had a lighter search, and so are upper bounds.", "r2SCAN_barriers_by_extent_of_travel_eV": {"in all three dimensions": 2.0}}, "path": {"about": "Structures and energies here are r²SCAN's as relaxed, before the final single points, and energies count from form A. A letter stands for all of a form's copies by symmetry, and a hop may be taken either way. Up to five of the lowest forms are listed, with those on the path. Other atoms than those named may lie well off their sites.", "forms": {"A": {"r2SCAN_energy_eV": 0.0, "is": "K between the sites, with a displaced Sc atom 2.9 Å from it. Nearest to the guest are 3 O at 2.36 to 2.37 Å, 6 O at 2.86 to 2.89 Å and 1 Sc at 2.87 Å."}, "B": {"r2SCAN_energy_eV": 0.31, "is": "K between the sites. Nearest to the guest are 6 O at 2.34 to 2.51 Å, 3 Sc at 2.54 Å and 1 Sc at 2.85 Å."}, "C": {"r2SCAN_energy_eV": 1.16, "is": "K 0.8 Å from a site of Sc, with a displaced Sc atom 2.6 Å from it. Nearest to the guest are 5 O at 2.26 to 2.57 Å and 1 Sc at 2.64 Å."}, "D": {"r2SCAN_energy_eV": 1.77, "is": "K between the sites, with a displaced Sc atom 2.8 Å from it. Nearest to the guest are 3 O at 2.24 to 2.31 Å and 1 O at 2.74 Å."}}, "hops": [{"hop": 1, "between": ["B", "A"], "largest_moves": "Sc by 1.5 Å and K by 1.5 Å", "r2SCAN_energies_along_it_eV": [0.31, 0.4, 0.67, 0.82, 0.47, 0.0]}, {"hop": 2, "between": ["D", "B"], "largest_moves": "Sc by 1.6 Å and K by 0.8 Å", "r2SCAN_energies_along_it_eV": [1.77, 2.0, 1.28, 0.43, 0.31], "is_the_highest": true}, {"hop": 3, "between": ["D", "D"], "largest_moves": "K by 2.1 Å", "r2SCAN_energies_along_it_eV": [1.77, 1.82, 1.85, 1.86, 1.83, 1.77]}], "a_sequence_of_hops_that_repeats": [1, 2, 3, 2, 1], "at_the_highest_saddle": "Nearest to the guest are 3 O at 2.25 to 2.31 Å, 3 O at 2.54 to 2.56 Å and 4 Sc at 2.63 to 2.79 Å."}, "r2SCAN_as_relaxed_by_sites_in_the_supercell_eV": {"80": 2.06, "320": 2.0, "80, for the larger cell's form and saddle": 2.06}, "structures": {"about": "The cells are the host's r²SCAN ones. The atoms are those within 4.5 Å of the guest, in Å from it, as r²SCAN relaxed them. The saddle needn't lie beside the lowest form.", "space_group": "Ia-3 (206)", "conventional_cell_ang": [[9.835, 0.0, 0.0], [0.0, 9.835, 0.0], [0.0, 0.0, 9.835]], "supercell_ang": [[-9.835, 9.835, 9.835], [9.835, -9.835, 9.835], [9.835, 9.835, -9.835]], "lowest_form": ["K 0.00 0.00 0.00", "O -1.04 1.95 0.85", "O -0.85 -1.04 -1.95", "O 1.95 -0.85 1.04", "O 2.06 -0.27 -1.97", "O -0.27 1.97 -2.06", "O 1.97 2.06 0.27", "Sc 1.65 1.66 -1.65", "O -0.62 -2.81 0.29", "O -0.29 -0.62 2.81", "O -2.81 -0.29 0.62", "Sc 0.73 -2.23 1.88", "Sc -2.23 -1.88 -0.73", "Sc -1.88 0.73 2.23", "Sc 2.81 -1.81 -0.60", "Sc -1.81 0.60 -2.81", "Sc 0.60 2.81 1.81", "Sc 0.66 -1.48 -3.16", "Sc 3.16 0.66 1.48", "Sc -1.48 3.16 -0.66", "O 1.63 -2.94 -2.04", "O 2.04 1.63 2.94", "O -2.94 2.04 -1.63", "O 2.05 -3.41 0.63", "O -3.41 -0.62 -2.05", "O -0.63 2.05 3.41", "Sc 0.66 -4.23 -0.67", "Sc 0.67 0.66 4.23", "Sc -4.23 0.67 -0.66", "O 4.38 -0.70 0.23", "O -0.70 -0.23 -4.38", "O -0.23 4.38 0.70"], "highest_saddle": ["K 0.00 0.00 0.00", "O 2.20 0.07 -0.45", "O -0.32 2.24 -0.39", "O -0.78 -0.23 2.16", "O -0.27 -2.43 -0.68", "O -2.53 -0.16 -0.19", "O -0.28 -0.24 -2.53", "Sc 1.36 -1.43 -1.74", "Sc -1.72 -1.79 0.95", "Sc -1.71 1.30 -1.73", "Sc 0.91 1.20 2.35", "O 2.10 -0.38 2.45", "O 2.42 -2.54 -0.24", "O -0.25 -2.89 2.02", "Sc 3.39 -0.98 0.81", "O -0.43 2.64 2.54", "Sc 0.47 -1.48 3.38", "Sc -1.59 3.27 0.85", "Sc 3.39 1.11 -1.63", "O 2.42 -0.19 -3.08", "Sc 0.88 -3.81 0.48", "O -2.95 2.54 -0.66", "O 2.41 2.45 1.97", "O -0.65 2.44 -3.06", "Sc 0.53 3.61 -1.60", "Sc -1.79 1.11 3.38", "Sc 0.89 1.13 -3.72", "O 2.06 2.50 -2.54", "O -2.99 -2.87 -0.28", "O -3.00 0.20 -2.91", "O -3.03 2.09 2.03", "Sc -3.68 -1.32 -1.59", "Sc -4.07 1.13 0.50", "Sc -1.56 -3.79 -1.60", "Sc -1.56 -0.97 -4.05"]}, "warnings_in_any_run_including_those_set_aside": {"cutoff_below_recommended": "The cutoff of 420 eV is below the recommended 500 eV.", "neb_end_point": "The first end point is at least 1.474 eV higher than another geometry on the same side of the energy maximum, so the barrier from this end point is underestimated.", "lost_moment": "An atom or the cell lost its initial magnetic moment."}, "run_times": ["a first look at one charge, with several r²SCAN relaxations side by side, in our DFT code (81 atoms): 142 s on 16 vCPUs (AMD EPYC).", "a stretch of the search, which is many r²SCAN relaxations and elastic bands, in our DFT code, 2 runs (81 to 321 atoms): 2,844 to 4,811 s each on 16 vCPUs (AMD EPYC).", "r²SCAN single point, in our DFT code, 2 runs (81 atoms): 18 to 24 s each on 16 vCPUs (AMD EPYC).", "r²SCAN single point, at the higher cutoff and on the finer mesh, in our DFT code, 3 runs (321 atoms): 140 to 152 s each on 16 vCPUs (AMD EPYC).", "relaxations in r²SCAN and then in HSE06, in our DFT code (81 atoms): 58 s on 16 vCPUs (AMD EPYC).", "elastic bands in r²SCAN and then in HSE06, with their ends' relaxations, in our DFT code, 2 runs (81 atoms): 229 to 338 s each on 16 vCPUs (AMD EPYC).", "HSE06 single point, in our DFT code (81 atoms): 50 s on 16 vCPUs (AMD EPYC).", "r²SCAN single points that test a closed shell against spin-polarised states, in our DFT code, 3 runs (81 to 321 atoms): 46 to 417 s each on 16 vCPUs (AMD EPYC)."]}